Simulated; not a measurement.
{"formula": "Ga2AsP", "space_group": "I-42d", "property": "point defect", "of": {"defect": "As on P's site"}, "method": {"name": "HSE06 supercell at one k-point, with the atoms held where r²SCAN left them after a search in PBEsol, and corrected for its size", "program": "VASP 6.6.1, with our DFT code for the band gap and the permittivities, and pydefect 0.10.1 for the correction"}, "notes": ["Charges from +2 to −2 were calculated, in a supercell of 48 atoms whose images lie 10.4 Å apart. There, at one mean-value k-point, away from Γ, VASP relaxed twelve defect structures with PBEsol, and then, with r²SCAN, the best at each charge that the defect held. A relaxation stops, often at its first step in the second functional, once it is predicted to gain under 4 meV more in the first or 8 meV in the second, and that gain is counted. One that runs out of steps may have up to 50 meV left. The size correction (after Kumagai and Oba) uses a static permittivity of 12.3 to 12.4 by axis.", "VASP then ran HSE06 on one of the defect's structures and on the perfect cell, with the atoms held. Those are the states that were stable in r²SCAN or might become so, and the hybrid hasn't tested any other charge. The valence-band top is the perfect cell's highest level, moved by r²SCAN's step from its k-point to the true top, and the gap of 2.1 eV is HSE06's by our DFT code.", "An electron that might trap itself beside it wasn't sought. Only the nearest neighbours are listed, so longer bonds may be left out.", "The remaining notes are on the crystal's structure and ground state.", "The gap in r²SCAN is typically 20 to 30% too narrow, by our tests."], "values": {"host_band_gap_eV": 2.05, "stable_charges": [0], "transition_levels": []}, "structure": {"cell": {"a": 5.558, "c": 11.104}, "sites": [["Ga", "8d", 0.2621, 0.25, 0.125], ["As", "4a", 0, 0, 0], ["P", "4b", 0, 0, 0.5]], "relaxed_in": "r²SCAN", "starting_structure": "a calculated one from the Alexandria database"}, "ground_state": {"method": "r²SCAN", "program": "our DFT code", "energy_above_hull_meV_per_atom": 3, "magnetic_order": "none"}, "notes_on_the_results": {"notes": ["The defect is neutral at every Fermi level, with no level found in the gap. No positive state was found to be stable in the gap. No negative state was found to be stable in the gap.", "Counting from the valence-band top, the study from r²SCAN's energies, in the same gap, has no level in the gap.", "At a charge of 0, it has 4 Ga at 2.43 Å, where P had 4 Ga at 2.37 Å.", "The remaining notes are on the crystal's structure and ground state.", "An estimate puts this formula's other structure higher. It rests on a stored DFT result in our DFT code's r²SCAN+rVV10, shifted by a fit to the scale of our DFT code's r²SCAN. Only the shift depends on a structure that a learned potential relaxed."], "on_the_method": {"known_error": "This sort of defect wasn't checked systematically, but donors' levels deeper than 0.1 eV were 0.3 eV from measured ones on average, and anion vacancies' 0.5 eV."}}, "run_times": {"this_property": ["Our DFT code, r²SCAN single point (8 atoms, 75 k-points): 8 s on 4 vCPUs (Intel Xeon).", "Our DFT code, HSE06 single point with band energies (8 atoms, 75 k-points, bands at 3 k-points): 26 s on 16 vCPUs (AMD EPYC).", "Our DFT code, r²SCAN single point with band energies (8 atoms, 147 k-points, bands at 4 k-points): 10 s on 4 vCPUs (Intel Xeon).", "Our DFT code, r²SCAN DFPT Γ-point phonons, permittivity and Born charges with their ground state (8 atoms, 5×5×5 k-mesh, 8×8×8 k-mesh for the density and further k-points of its own for the field's response): 42 s on 16 vCPUs (AMD EPYC).", "pydefect, finite-size charge corrections, 10 runs: 2 s each on 4 vCPUs (Intel Xeon), summing to 20 s.", "Its runs, timed or not, include those on the perfect crystal, and the semilocal search for the defect's structures."]}}